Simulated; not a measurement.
{"formula": "Ti3VAl2N2", "space_group": "P3m1", "property": "relaxed structure and formation energy", "method": {"name": "r²SCAN", "program": "dft", "known_error": "On magnetic metals in our tests, it missed measured formation enthalpies by 0.08 eV per atom and volumes by 2% on average. Its competing phases and elements may have used any of our builds. Put on one zero, their energies agreed within 0.13 meV per atom in nine of ten, but about one magnetic run in fifty ended in another state."}, "notes": ["A learned potential took the relaxation's first steps, and DFT finished it. No distortion of lower symmetry was looked for, except any that an order of spins or orbitals brings, so the crystal may be unstable against one.", "In our tests the cohesive energies of 22 transition metals missed by 0.4 eV per atom on average, and a compound carries its elements' errors in proportion.", "The states at the Fermi level are averaged over about 0.1 eV.", "A label such as Ti1 counts that element's sites, in the structure's order.", "The formation energy is relative to ω-Ti (lower in r²SCAN than its usual form), bcc V, fcc Al and N₂ molecules.", "Our list of phases has no other structure of this formula, so none was compared.", "r²SCAN can give a metal moments that are too large, or that the real one lacks, and can choose the wrong order."], "structure": {"cell": {"a": 2.95, "c": 13.503}, "sites": [["Ti", "1a", 0, 0, 0], ["Ti", "1a", 0, 0, 0.3329], ["Ti", "1b", "1/3", "2/3", 0.5074], ["V", "1b", "1/3", "2/3", 0.8329], ["Al", "1a", 0, 0, 0.6743], ["Al", "1b", "1/3", "2/3", 0.1666], ["N", "1c", "2/3", "1/3", 0.4199], ["N", "1c", "2/3", "1/3", 0.9146]], "relaxed_in": "r²SCAN", "before_relaxation": {"source": "a calculated one, made by putting other elements into a structure from the Materials Project or the Crystallography Open Database and relaxing it with the learned potential PET-OMat", "space_group": "P3m1", "cell": {"a": 2.974, "c": 13.448}, "sites": [["Ti", "1a", 0, 0, 0], ["Ti", "1a", 0, 0, 0.3346], ["Ti", "1b", "1/3", "2/3", 0.5091], ["V", "1b", "1/3", "2/3", 0.8339], ["Al", "1a", 0, 0, 0.677], ["Al", "1b", "1/3", "2/3", 0.1673], ["N", "1c", "2/3", "1/3", 0.4218], ["N", "1c", "2/3", "1/3", 0.9142]]}}, "values": {"formation_energy_eV_per_atom": -1.184, "energy_above_hull_meV_per_atom": 46, "cohesive_energy_eV_per_atom": 5.62, "band_gap_eV": 0.0, "states_at_fermi_level_per_eV_per_atom": 0.43, "unenhanced_sommerfeld_coefficient_mJ_per_K2_per_mol_of_atoms": 1.02, "density_g_per_cm3": 4.51, "volume_Å3_per_atom": 12.72, "magnetic_order": "antiferromagnetic", "kind_of_order_is_decided_in_this_method": true, "net_moment_μB_per_formula_unit": 0.0, "dimensions_of_bonding": 3, "is_polar": true, "nearest_neighbours_Å": {"V–N": 2.03, "Ti–N": 2.06, "V–Al": 2.74, "Ti–Al": 2.82}, "neighbours": {"Ti1": "3 N at 2.06 Å, 3 Al at 2.82 Å, 3 V at 2.83 Å and 6 Ti at 2.95 Å", "Ti2 and Ti3": "3 N at 2.07 Å, 3 Al at 2.82 to 2.83 Å and 9 Ti at 2.91 to 2.95 Å", "V": "3 N at 2.03 Å, 3 Al at 2.74 Å, 3 Ti at 2.83 Å and 6 V at 2.95 Å", "Al1": "3 V at 2.74 Å, 3 Ti at 2.83 Å and 6 Al at 2.95 Å [anticuboctahedron]", "Al2": "6 Ti at 2.82 Å and 6 Al at 2.95 Å [anticuboctahedron]", "N1": "6 Ti at 2.07 Å [NTi₆ octahedron]", "N2": "3 V at 2.03 Å and 3 Ti at 2.06 Å [NV₃Ti₃ octahedron]"}, "lowest_mixture_of_other_formulas": [{"formula": "AlTi4N3", "space_group": "P6_3/mmc", "share_of_atoms": 0.5, "formation_energy_eV_per_atom": -1.639, "structure_is_from": "the Materials Project"}, {"formula": "VAl", "space_group": "P2_1/m", "share_of_atoms": 0.25, "formation_energy_eV_per_atom": -0.351, "structure_is_from": "OQMD"}, {"formula": "Ti2AlN", "space_group": "P6_3/mmc", "share_of_atoms": 0.25, "formation_energy_eV_per_atom": -1.288, "structure_is_from": "the Materials Project"}], "energy_above_that_mixture_meV_per_atom": 46}, "notes_on_the_results": {"notes": ["The hull is built from a list of measured and predicted phases of these elements, in the same method. Most of those were relaxed by a learned potential and then loosely by DFT, which in a few left the potential's cell as it was. Where a further search of such a phase's structure and magnetic order ended lower and lowers the hull, that result counts.", "Through its 3 N, Ti1 shares edges with 3 V, and corners with 6 Ti (Ti–N–Ti 92°) and 3 V. Through their 3 N, Ti2 and Ti3 each share edges with 3 Ti, and corners with 9 Ti (Ti–N–Ti 91 to 180°). Through its 3 N, V shares edges with 3 Ti, and corners with 3 Ti and 6 V (V–N–V 93°). That count leaves out Al."]}, "run_times": {"relaxation_and_ground_state": ["r²SCAN single point, 9 runs: from 7 s (8 atoms, 128 k-points, spin-polarised) to 44 s (16 atoms, 216 k-points, spin-polarised, light settings) on 4 vCPUs, summing to 3.1 min.", "r²SCAN single point, 4 runs (spin-polarised): from 8 s (16 atoms, 225 k-points, light settings) to 58 s (32 atoms, 144 k-points, light settings) on 16 vCPUs, summing to 2.1 min.", "r²SCAN relaxation, 2 runs (8 atoms, 441 k-points, spin-polarised, 5 steps): 16 to 19 s each on 4 vCPUs (AMD EPYC 9R45).", "r²SCAN relaxation (16 atoms, 240 k-points, spin-polarised, 5 steps): 48 s on 16 vCPUs (AMD EPYC).", "r²SCAN single point with band energies (16 atoms, 576 k-points, bands at 362 k-points, spin-polarised): 6 s on one H100 GPU.", "Together these used 61 vCPU-minutes and 6 s of an H100."]}}